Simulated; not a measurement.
{"series": "recombinative desorption, as the reaction changes (crystal: Si; face: (001)-2×1; cover of the other sites: none; site: facing atoms of two dimer rows; site's atoms: Si and Ge)", "what_changes": "the reaction", "about": "These values are gathered from the members' own records, and the series may have further members that aren't given here. A pair of members is compared in the methods that have both. The methods disagree on it if two put it in opposite orders, each by more than any stated margin, and it's otherwise too close to tell if one is within that margin. Signs are counted likewise. A percentage is null where the mean size is within the margin. Agreement between methods doesn't show that they're right.", "quantities": [{"quantity": "the largest rise on the whole way from the reactants to the products, any desorption included, in eV", "methods_and_checks": ["Plane-wave PAW DFT on slabs in VASP 6.6.1, with no zero-point terms. A learned potential proposed the structures, r²SCAN+rVV10 converged them, and any other method is a single point on those. This sort of step missed our check against measurements. Against 6 measured barriers to the desorption of H₂ from Si, Ge and diamond, and of HCl and HBr from Ge, with zero-point terms added and the lowest of our mechanisms for each, r²SCAN+rVV10 was off by 0.33 eV on average (15% of their mean size), and too high in 4. On the same structures the error was 0.34 eV (15%) in HSE06-D3(BJ), 0.43 eV (19%) in rev-vdW-DF2, 0.49 eV (21%) in RPBE. Of 8 differences over 0.3 eV between those cases, r²SCAN+rVV10 had the right sign in 8, and was off by 0.63 eV (39%) on average. Most of the references rest on desorption peaks with an assumed prefactor, and are uncertain by about 15%. The largest misses, on diamond, are each for one mechanism. These checks, and any counts of repeated searches, are from calculations in our DFT code, another code. On our DFT code's structures for 81 cases, VASP's barriers and energies differed from that code's by a mean 0.016 eV in r²SCAN+rVV10 (1.4% of their mean size), by 0.009 eV or less in HSE06-D3(BJ) and RPBE (under 1%), and by 0.031 eV in rev-vdW-DF2 (3%). In the 38 quickest of 64 cases that were repeated whole, r²SCAN+rVV10's values differed by a median 0.013 eV (1%). But three of those searches ended with another path or site, and had values up to fourfold, or 1.5 eV, apart. RPBE has no dispersion term, so can put a state that dispersion binds, as it does a large adsorbed molecule, far too high. The methods' agreement is therefore also counted without it."], "members": [{"member": "Br* + H* → HBr(g), at facing atoms of two dimer rows (Si–Br and Ge–H)", "note": "No saddle was found. Its own record lists a doubt.", "r²SCAN+rVV10": 2.37, "HSE06-D3(BJ)": 2.33, "rev-vdW-DF2": 1.87, "RPBE": 1.47}, {"member": "CH₃* + H* → CH₄(g), at facing atoms of two dimer rows (Si–CH₃ and Ge–H)", "note": "Its own record lists a doubt. In one of its states a bare dimer is flat, and the methods disagree on what that costs.", "r²SCAN+rVV10": 2.58, "HSE06-D3(BJ)": 2.72, "rev-vdW-DF2": 2.33, "RPBE": 2.51}], "agreement": {"margin": 0.03, "all methods but RPBE": {"on_each_member's_sign": {"agree": 2, "disagree": 0}, "on_each_pair's_order": {"agree": 1, "disagree": 0}}, "all methods": {"on_each_member's_sign": {"agree": 2, "disagree": 0}, "on_each_pair's_order": {"agree": 1, "disagree": 0}}, "HSE06-D3(BJ) against r²SCAN+rVV10": {"on_each_member's_sign": {"agree": 2, "disagree": 0}, "on_each_pair's_order": {"agree": 1, "disagree": 0}, "mean_difference": 0.05, "mean_absolute_difference_as_percent_of_the_mean_size": 3.6, "mean_absolute_difference_in_changes_between_members_as_percent_of_their_mean_size": 85.7}, "rev-vdW-DF2 against r²SCAN+rVV10": {"on_each_member's_sign": {"agree": 2, "disagree": 0}, "on_each_pair's_order": {"agree": 1, "disagree": 0}, "mean_difference": -0.375, "mean_absolute_difference_as_percent_of_the_mean_size": 15.2, "mean_absolute_difference_in_changes_between_members_as_percent_of_their_mean_size": 119.0}, "RPBE against r²SCAN+rVV10": {"on_each_member's_sign": {"agree": 2, "disagree": 0}, "on_each_pair's_order": {"agree": 1, "disagree": 0}, "mean_difference": -0.485, "mean_absolute_difference_as_percent_of_the_mean_size": 19.6, "mean_absolute_difference_in_changes_between_members_as_percent_of_their_mean_size": 395.2}}}, {"quantity": "the reaction energy, in eV", "methods_and_checks": ["Plane-wave PAW DFT on slabs in VASP 6.6.1, with no zero-point terms. A learned potential proposed the structures, r²SCAN+rVV10 converged them, and any other method is a single point on those. This sort of step missed our check against measurements. Against 6 measured barriers to the desorption of H₂ from Si, Ge and diamond, and of HCl and HBr from Ge, with zero-point terms added and the lowest of our mechanisms for each, r²SCAN+rVV10 was off by 0.33 eV on average (15% of their mean size), and too high in 4. On the same structures the error was 0.34 eV (15%) in HSE06-D3(BJ), 0.43 eV (19%) in rev-vdW-DF2, 0.49 eV (21%) in RPBE. Of 8 differences over 0.3 eV between those cases, r²SCAN+rVV10 had the right sign in 8, and was off by 0.63 eV (39%) on average. Most of the references rest on desorption peaks with an assumed prefactor, and are uncertain by about 15%. The largest misses, on diamond, are each for one mechanism. These checks, and any counts of repeated searches, are from calculations in our DFT code, another code. On our DFT code's structures for 81 cases, VASP's barriers and energies differed from that code's by a mean 0.016 eV in r²SCAN+rVV10 (1.4% of their mean size), by 0.009 eV or less in HSE06-D3(BJ) and RPBE (under 1%), and by 0.031 eV in rev-vdW-DF2 (3%). In the 38 quickest of 64 cases that were repeated whole, r²SCAN+rVV10's values differed by a median 0.013 eV (1%). But three of those searches ended with another path or site, and had values up to fourfold, or 1.5 eV, apart. RPBE has no dispersion term, so can put a state that dispersion binds, as it does a large adsorbed molecule, far too high. The methods' agreement is therefore also counted without it."], "members": [{"member": "Br* + H* → HBr(g), at facing atoms of two dimer rows (Si–Br and Ge–H)", "note": "Its own record lists a doubt.", "r²SCAN+rVV10": 2.37, "HSE06-D3(BJ)": 2.33, "rev-vdW-DF2": 1.87, "RPBE": 1.47}, {"member": "CH₃* + H* → CH₄(g), at facing atoms of two dimer rows (Si–CH₃ and Ge–H)", "note": "Its own record lists a doubt. In one of its states a bare dimer is flat, and the methods disagree on what that costs.", "r²SCAN+rVV10": 1.27, "HSE06-D3(BJ)": 1.19, "rev-vdW-DF2": 0.78, "RPBE": 0.4}], "agreement": {"margin": 0.03, "all methods but RPBE": {"on_each_member's_sign": {"agree": 2, "disagree": 0}, "on_each_pair's_order": {"agree": 1, "disagree": 0}}, "all methods": {"on_each_member's_sign": {"agree": 2, "disagree": 0}, "on_each_pair's_order": {"agree": 1, "disagree": 0}}, "HSE06-D3(BJ) against r²SCAN+rVV10": {"on_each_member's_sign": {"agree": 2, "disagree": 0}, "on_each_pair's_order": {"agree": 1, "disagree": 0}, "mean_difference": -0.06, "mean_absolute_difference_as_percent_of_the_mean_size": 3.3, "mean_absolute_difference_in_changes_between_members_as_percent_of_their_mean_size": 3.6}, "rev-vdW-DF2 against r²SCAN+rVV10": {"on_each_member's_sign": {"agree": 2, "disagree": 0}, "on_each_pair's_order": {"agree": 1, "disagree": 0}, "mean_difference": -0.495, "mean_absolute_difference_as_percent_of_the_mean_size": 27.2, "mean_absolute_difference_in_changes_between_members_as_percent_of_their_mean_size": 0.9}, "RPBE against r²SCAN+rVV10": {"on_each_member's_sign": {"agree": 2, "disagree": 0}, "on_each_pair's_order": {"agree": 1, "disagree": 0}, "mean_difference": -0.885, "mean_absolute_difference_as_percent_of_the_mean_size": 48.6, "mean_absolute_difference_in_changes_between_members_as_percent_of_their_mean_size": 2.7}}}]}